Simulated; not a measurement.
{"formula": "BaNd2Ti3O10", "space_group": "Cmcm", "property": "Bader charges", "method": {"name": "r²SCAN, with Bader's analysis of the density", "program": "our DFT code", "known_error": "In our tests on ten compounds of lanthanides with 4f in the core, our DFT code's charge on the lanthanide was 0.03 to 0.08 e higher than VASP's, and no other element's differed by more."}, "notes": ["Sites are numbered by element in the order of the structure's list, and are given only where an element's atoms differ by 0.05 e or more.", "A Bader charge is not an oxidation state: in a salt it's usually smaller, and in an alloy it also counts how the atoms share the space.", "Our own script averages the atoms' charges, and gives any maximum of the density on a bond between two like atoms of a non-metal or metalloid to those atoms.", "The remaining notes are on the crystal's structure and ground state.", "A real form can lie above another if it is made at high pressure or temperature. DFT can also misrank two forms, as r²SCAN puts rutile above anatase, and hcp Co above bcc.", "Nd is calculated as trivalent, with its 4f electrons held in the core, so their moment and levels are left out. Its PAW file is pslibrary's, regenerated with an added f projector that was set by agreement with VASP.", "The gap in r²SCAN is usually too narrow, but the 4f levels that are left out, above all Pr's and Tb's, can really lie inside a wide gap, and make the real one narrower still."], "caution": "The crystal's structure or ground state is in some doubt; see the notes after the results.", "structure": {"cell": {"a": 3.897, "b": 28.194, "c": 7.634}, "sites": [["Ba", "4c", 0, 0.2575, 0.25], ["Nd", "4c", 0, 0.4272, 0.25], ["Nd", "4c", 0, 0.5802, 0.25], ["Ti", "4a", 0, 0, 0], ["Ti", "8f", 0, 0.1463, 0.5052], ["O", "4b", 0, 0.5, 0], ["O", "4c", 0, 0.1464, 0.25], ["O", "4c", 0, 0.877, 0.25], ["O", "4c", 0, 0.9836, 0.25], ["O", "8f", 0, 0.0667, 0.0515], ["O", "8f", 0, 0.2074, 0.546], ["O", "8f", 0, 0.3688, 0.0076]], "relaxed_in": "r²SCAN", "starting_structure": "a calculated one from the Materials Project"}, "values": {"mean_charges_e": {"Ba": 1.63, "Nd": 2.24, "Ti": 2.32, "O": -1.31}, "charges_of_unlike_sites_e": {"O1": -1.34, "O2": -1.3, "O3": -1.32, "O4": -1.33, "O5": -1.35, "O6": -1.22, "O7": -1.32}, "mean_basin_volumes_Å3": {"Ba": 25.0, "Nd": 15.7, "Ti": 6.9, "O": 13.3}}, "ground_state": {"method": "r²SCAN", "program": "our DFT code", "energy_above_hull_meV_per_atom": 9, "magnetic_order_without_4f_moments": "none"}, "notes_on_the_results": {"notes": ["The remaining notes are on the crystal's structure and ground state.", "Another structure of this formula, one from the Materials Project in space group P2_1/m, lies 9 meV per atom below the crystal."]}, "run_times": {"this_property": ["Our DFT code, r²SCAN single point with Bader charges (32 atoms, 120 k-points): 28 s on 16 vCPUs (AMD EPYC)."]}}